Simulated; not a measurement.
{"formula": "ZnTi(SO4)3", "space_group": "R3c", "property": "band gap", "method": {"name": "HSE06, without phonons or spin–orbit coupling, but for the values that name the coupling", "program": "dft"}, "notes": ["HSE06's band edges were sought on its k-mesh, at points where the ground state's bands lie at or near their edges, and where its own levels pointed to a narrower gap. So a place that symmetry doesn't fix is usually taken from those bands, and is only rough.", "Coordinates of k are in the reciprocal axes of the conventional cell."], "caution": "The crystal's structure or ground state is in some doubt; see the notes after the results.", "structure": {"cell": {"a": 8.233, "c": 23.544}, "sites": [["Zn", "6a", 0, 0, 0.0058], ["Ti", "6a", 0, 0, 0.2018], ["S", "18b", -0.0035, 0.2861, 0.1033], ["O", "18b", 0.0785, 0.2272, 0.0591], ["O", "18b", 0.0653, 0.2146, 0.7492], ["O", "18b", 0.1208, 0.4772, 0.1209], ["O", "18b", 0.1785, 0.4498, 0.8199]], "relaxed_in": "r²SCAN", "starting_structure": "a calculated one from the Materials Project"}, "values": {"band_gap_eV": 4.1, "gap_type": "indirect", "valence_top_at": "near k = (0.43, 0, 0.47)", "conduction_bottom_at": "zone-boundary point k = (0, 0.5, 1)", "least_direct_gap_eV": 4.13, "least_direct_gap_at": "near k = (0, 0.33, 0.67)", "band_gap_with_spin_orbit_eV": 4.1}, "ground_state": {"method": "r²SCAN", "program": "dft", "energy_above_hull_meV_per_atom": 0, "band_gap_eV": 2.86, "magnetic_order": "none"}, "notes_on_the_results": {"notes": ["Spin–orbit coupling doesn't change the gap in r²SCAN on this structure, and so is taken not to change HSE06's.", "The remaining notes are on the crystal's structure and ground state.", "The crystal's relaxation moved far from the starting structure."], "on_the_method": {"known_error": "In our tests on 35 oxides of early transition metals to which it gave over 4 eV, HSE06's gap was always wider than the measured one, mostly an edge of absorption, by 1.0 eV on average."}}, "run_times": {"this_property": ["HSE06 single point with band energies (34 atoms, 25 k-points, bands at 5 k-points): 82 s on 16 vCPUs (AMD EPYC).", "r²SCAN+SOC single point with band energies (34 atoms, 25 k-points, with a search for the band edges over many further k-points): 85 s on 16 vCPUs (AMD EPYC).", "Together these used 45 vCPU-minutes.", "Of these, the runs added for a study of the band edges with spin–orbit coupling (methods run: r²SCAN+SOC) used 23 vCPU-minutes.", "A calculation may also rest on runs that weren't added for it."]}}